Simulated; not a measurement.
{"formula": "Pu2RuPb", "space_group": "P4/mmm", "property": "relaxed structure and formation energy", "method": {"name": "r²SCAN", "program": "dft", "known_error": "On compounds of Pa to Cm in our tests, with or without rVV10, it missed over 50 measured formation enthalpies by 0.07 to 0.08 eV per atom and 147 volumes by 2.2% on average."}, "notes": ["A learned potential took the relaxation's first steps, and DFT finished it. No distortion of lower symmetry was looked for, except any that an order of spins or orbitals brings, so the crystal may be unstable against one.", "The values with spin–orbit coupling rest on a further run, with no atom moved and the spins started along c. All the others leave it out. With Pa to Cm we haven't tested the coupling's effect on the formation energy against measurement, and it can differ much between functionals and between programs.", "The hull is built from a list of measured and predicted phases of these elements, in the same method. Most of those were relaxed by a learned potential and then loosely by DFT, which in a few left the potential's cell as it was.", "In our tests the cohesive energies of 22 transition metals missed by 0.4 eV per atom on average, and a compound carries its elements' errors in proportion.", "In our tests the cohesive energies of Th to Cm missed by up to 1 eV per atom.", "Without spin–orbit coupling, which lowers free atoms of Tl, Pb, Bi and Po, the cohesive energy is too high.", "The density takes Pu's mass number as 244.", "The states at the Fermi level are averaged over about 0.1 eV.", "Our list of phases has no other structure of this formula, so none was compared.", "A partly filled 5f shell has several states in r²SCAN, and a calculation can end in one that is up to 0.1 eV per atom above the lowest, with another gap and another ranking of the magnetic orders. In our tests, r²SCAN's volumes for metals with moments on plutonium ran from 6% too small to 10% too large.", "The moments on plutonium are the spins alone, without the orbital moment, which opposes the spin and is usually as large or larger. The real moments on plutonium, and their order, may be quite different, and in many such metals they vanish. With five 5f electrons plutonium's real moment is about 1 μB at most, and with six it is zero, so a larger spin here doesn't mean a larger real moment.", "Plutonium has no stable isotope, so this crystal is radioactive.", "DFT can miss strong correlation in the 5f bands of plutonium, so the real states at the Fermi level may be quite different.", "r²SCAN can give a metal moments that are too large, or that the real one lacks, and can choose the wrong order."], "caution": "Some of these results are doubtful; see the notes after them.", "values": {"formation_energy_eV_per_atom": -0.335, "energy_above_hull_meV_per_atom": 46, "cohesive_energy_eV_per_atom": 4.23, "band_gap_eV": 0.0, "states_at_fermi_level_per_eV_per_atom": 0.98, "unenhanced_sommerfeld_coefficient_mJ_per_K2_per_mol_of_atoms": 2.31, "density_g_per_cm3": 13.75, "volume_Å3_per_atom": 24.05, "magnetic_order": "antiferromagnetic", "kind_of_order_is_decided_in_this_method": true, "net_moment_μB_per_formula_unit": 0.0, "formation_energy_with_spin_orbit_eV_per_atom": -0.361, "band_gap_with_spin_orbit_eV": 0.0, "states_at_fermi_level_with_spin_orbit_per_eV_per_atom": 1.08, "dimensions_of_bonding": 3, "is_polar": false, "nearest_neighbours_Å": {"Pu–Ru": 2.93, "Pb–Pb": 3.32}, "neighbours": {"Pu": "4 Ru at 2.93 Å, 5 Pu (4 at 3.32 and 1 at 3.51 Å) and 4 Pb at 3.51 Å", "Ru": "8 Pu at 2.93 Å and 4 Ru at 3.32 Å [distorted cuboctahedron]", "Pb": "4 Pb at 3.32 Å and 8 Pu at 3.51 Å"}, "lowest_mixture_of_other_formulas": [{"formula": "Pu5Pb4", "space_group": "P6_3/mcm", "share_of_atoms": 0.482, "formation_energy_eV_per_atom": -0.481, "structure_is_by_analogy": true}, {"formula": "PuRu2", "space_group": "P6_3/mmc", "share_of_atoms": 0.375, "formation_energy_eV_per_atom": -0.218, "structure_is_by_analogy": true}, {"formula": "Pu3Pb", "space_group": "Pm-3m", "share_of_atoms": 0.143, "formation_energy_eV_per_atom": -0.47}], "energy_above_that_mixture_meV_per_atom": 46}, "structure": {"cell": {"a": 3.318, "c": 8.736}, "sites": [["Pu", "2g", 0, 0, 0.2011], ["Ru", "1c", 0.5, 0.5, 0], ["Pb", "1d", 0.5, 0.5, 0.5]], "relaxed_in": "r²SCAN", "before_relaxation": {"source": "a calculated one from the Open Quantum Materials Database", "space_group": "P4/mmm", "cell": {"a": 3.276, "c": 8.781}, "sites": [["Pu", "2g", 0, 0, 0.2019], ["Ru", "1c", 0.5, 0.5, 0], ["Pb", "1d", 0.5, 0.5, 0.5]]}}, "notes_on_the_results": {"notes": ["The formation energy is relative to distorted δ-Pu (not its usual form, antiferromagnetic in r²SCAN, unlike the real metal), hcp Ru and fcc Pb.", "The PuRu₂ in the mixture lies 15 meV per atom below a measured form, which is in space group Fd-3m (COD 1522327).", "In its magnetic order, a distortion strains the crystal by up to 1.4%, which is averaged out in the structure that is given."]}, "run_times": {"relaxation_and_ground_state": ["The learned potential PET-OMat, first guess at the structure, which DFT may not use (4 atoms): 8 s on 4 vCPUs (AMD EPYC).", "r²SCAN single point, 17 runs (spin-polarised): from 9 s (4 atoms, 100 k-points) to 75 s (8 atoms, 200 k-points, light settings) on 4 vCPUs (AMD EPYC), summing to 8.5 min.", "r²SCAN single point, 3 runs (spin-polarised): from 48 s (8 atoms, 1,152 k-points) to 3.6 min (16 atoms, 96 k-points, light settings) on 16 vCPUs, summing to 7.4 min.", "r²SCAN relaxation (4 atoms, 384 k-points, spin-polarised, 6 steps): 52 s on 4 vCPUs (AMD EPYC).", "r²SCAN relaxation, 4 runs (spin-polarised): from 38 s (8 atoms, 192 k-points, 7 steps) to 2.4 min (16 atoms, 96 k-points, 6 steps) on 16 vCPUs (AMD EPYC), summing to 5.8 min.", "r²SCAN single point with band energies (8 atoms, 1,152 k-points, bands at 212 k-points, spin-polarised): 61 s on 16 vCPUs (AMD EPYC).", "r²SCAN single point with density of states (8 atoms, 135 k-points, 1,080-point k-mesh for the density of states, spin-polarised): 17 s on 16 vCPUs (AMD EPYC).", "r²SCAN+SOC single point with density of states (8 atoms, 135 k-points, 1,080-point k-mesh for the density of states): 2.5 min on 16 vCPUs (AMD EPYC).", "Together these used 5.2 vCPU-hours."]}}